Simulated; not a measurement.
{"formula": "La5Cu3", "space_group": "P4/mmm", "property": "magnetic ground state among collinear orders", "method": {"name": "r²SCAN", "program": "dft", "known_error": "On metals with no moment on V to Ni or in an f shell in our tests, it told rightly whether a magnet has a net moment or is an antiferromagnet in 4 of 7, gave moments to 7 of 18 that have no magnetic order, and made weak magnets' moments several times too large. Its competing phases and elements may have used any of our builds. Put on one zero, their energies agreed within 0.13 meV per atom in nine of ten, but about one magnetic run in fifty ended in another state."}, "notes": ["The moments are spins alone, and a site's is that within a sphere whose radius is about 0.4 of its atom's shortest bond.", "A label such as La2 counts that element's sites, in the structure's order.", "r²SCAN can give a metal moments that are too large, or that the real one lacks, and can choose the wrong order."], "caution": "Some of these results are doubtful; see the notes after them.", "structure": {"cell": {"a": 3.699, "c": 16.224}, "sites": [["La", "1a", 0, 0, 0], ["La", "2g", 0, 0, 0.2176], ["La", "2h", 0.5, 0.5, 0.3927], ["Cu", "1b", 0, 0, 0.5], ["Cu", "2h", 0.5, 0.5, 0.1137]], "relaxed_in": "r²SCAN", "starting_structure": "a calculated one from the Alexandria database"}, "values": {"magnetic_order": "antiferromagnetic", "kind_of_order_is_decided_in_this_method": true, "net_moment_μB_per_formula_unit": 0.0, "site_moments_μB": {"La2": [0.2, -0.2], "La3": [0.21, -0.21]}, "list_of_orders": [{"order": "the ground state's order (spins opposed in none of the La3–La3 pairs at 3.48 Å and all of the La2–La2 pairs at 7.06 Å)", "energy_meV_per_magnetic_atom": -4.8}, {"order": "parallel spins", "energy_meV_per_magnetic_atom": 0}, {"order": "spins opposed in all of the La3–La3 pairs at 3.48 Å and all of the La2–La2 pairs at 7.06 Å", "energy_meV_per_magnetic_atom": 12.9}]}, "ground_state": {"method": "r²SCAN", "program": "dft", "energy_above_hull_meV_per_atom": 40}, "notes_on_the_results": {"notes": ["By their coarse meshes of k-points, the list's energies can be several meV off.", "Spins are parallel out to 6.84 Å, and opposed in all of the La2–La2 pairs at 7.06 Å and in none at 7.40 Å.", "This is the lowest state found from 17 collinear starts. The list's distances and energies, per magnetic atom, are from rougher runs with fewer k-points, on the structure relaxed from parallel spins. With the full k-points, and relaxed only where that promised a gain, this state lies 5.7 meV per magnetic atom below parallel spins. Relaxing this order promised next to no gain, so its structure is the one to which the parallel start relaxed. The list leaves out further states, from +15.3 up. The atoms that count as magnetic here are 4/5 of the La."]}}